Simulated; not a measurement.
{"material": "amorphous Si₈₉B₁₁ at 2.267 g/cm³", "nominal_atomic_percent": {"B": 11.0, "Si": 89.0}, "how_its_cells_were_made": "Learned potentials (NEPs) cooled 6 melts of about 100 atoms (starting temperature 2300 to 2800 K) at 4.9 to 370 K/ps, at the stated density. Of several coolings of each, the amorphous one of lowest energy was annealed by the learned potential PET-MAD. The amorphous ones were 5 from NEP89 and 1 from the NEP fitted to PBEsol. VASP, in r²SCAN+rVV10 without spin, then relaxed each glass's atoms at 0 K. Springs hindered gas molecules from forming while it was hot. The density is an input. So fast a quench leaves far more dangling bonds than a real film has, and the composition may really crystallise or unmix.", "cell": "Number 1 of 6. One cell's values scatter about the glass's.", "atoms_in_the_cell": {"B": 12, "Si": 92}, "structure": {"method": "A learned potential's quench, last relaxed in r²SCAN+rVV10 by our DFT code.", "cubic_cell_side_angstrom": 12.573, "positions_angstrom": {"B": [[2.12, 10.23, 2.87], [3.11, 11.87, 9.16], [7.13, 6.65, 3.33], [3.71, 11.28, 0.43], [3.58, 11.45, 2.23], [12.04, 7.03, 7.94], [8.8, 8.99, 12.19], [8.78, 4.01, 1.59], [2.69, 1.95, 0.42], [2.71, 10.21, 1.35], [1.29, 9.67, 4.2], [4.69, 11.25, 3.57]], "Si": [[7.52, 2.13, 11.17], [5.88, 6.09, 11.6], [1.51, 0.45, 8.75], [8.0, 6.09, 10.48], [10.41, 10.05, 3.45], [12.26, 12.43, 1.05], [5.95, 5.18, 4.13], [1.13, 7.08, 11.19], [9.98, 12.38, 0.54], [6.51, 8.36, 2.51], [7.06, 9.51, 0.49], [9.69, 8.61, 5.19], [12.52, 3.66, 0.95], [4.0, 12.08, 5.37], [2.96, 10.85, 10.99], [3.25, 3.71, 12.24], [11.57, 8.64, 1.91], [5.07, 2.43, 8.66], [8.93, 11.81, 2.64], [5.8, 7.94, 6.57], [2.39, 6.16, 5.84], [7.09, 3.03, 0.82], [9.8, 10.62, 11.64], [1.41, 7.54, 7.54], [1.58, 5.36, 0.27], [12.0, 11.96, 8.85], [0.79, 1.69, 12.55], [6.51, 0.02, 10.85], [4.67, 9.24, 3.51], [4.39, 5.84, 9.74], [9.46, 3.35, 3.42], [4.93, 0.19, 9.11], [2.76, 7.47, 9.53], [0.53, 2.75, 3.1], [8.48, 5.97, 2.03], [11.24, 11.4, 6.66], [3.81, 8.04, 5.3], [11.63, 3.95, 4.46], [7.37, 12.56, 5.66], [0.71, 7.76, 3.31], [10.72, 8.4, 9.01], [1.61, 3.73, 8.55], [7.69, 7.42, 5.16], [11.55, 3.24, 6.8], [7.84, 3.94, 5.03], [4.59, 2.74, 6.43], [2.04, 9.35, 6.1], [0.56, 10.24, 1.01], [4.34, 9.16, 10.11], [1.03, 9.49, 11.45], [9.78, 1.73, 11.68], [5.64, 5.98, 7.81], [8.63, 8.31, 10.27], [8.85, 5.67, 6.35], [3.16, 10.94, 7.33], [3.55, 3.66, 9.91], [2.49, 6.53, 2.12], [10.0, 1.04, 3.76], [8.51, 11.71, 9.99], [2.88, 2.66, 3.16], [3.72, 8.39, 1.38], [12.26, 0.54, 3.3], [0.17, 6.02, 4.79], [3.75, 0.87, 1.62], [10.07, 5.77, 11.59], [7.49, 2.88, 8.77], [11.68, 10.13, 10.28], [5.25, 4.45, 0.59], [5.29, 8.28, 12.12], [2.92, 1.62, 5.32], [7.94, 9.91, 8.67], [10.28, 3.77, 0.22], [5.67, 9.69, 8.11], [9.77, 9.66, 7.24], [5.82, 11.63, 0.32], [6.1, 1.03, 1.74], [9.81, 7.52, 0.64], [4.12, 4.73, 2.68], [1.21, 2.16, 10.27], [7.74, 5.16, 8.36], [12.3, 5.02, 8.22], [1.17, 2.01, 6.98], [4.5, 5.01, 6.04], [11.78, 6.3, 10.06], [9.63, 0.43, 6.02], [10.21, 0.75, 9.56], [11.02, 6.82, 6.19], [9.64, 2.05, 7.71], [6.64, 12.11, 3.45], [5.66, 11.85, 7.09], [6.86, 2.19, 6.25], [12.31, 11.01, 4.52]]}}, "density": {"method": "It's an input.", "g_per_cm3": 2.27}, "pressure": {"method": "The static pressure at that density, in r²SCAN+rVV10 by our DFT code.", "known_error": "It was within 1.5 GPa of VASP's in 19 films. It depends on the quench, and isn't a prediction of a deposited film's stress.", "gpa": -2.0}, "thermal_conductivity": {"method": "Calculated by the harmonic theory of Allen and Feldman, in r²SCAN+rVV10 without spin, by our plane-wave PAW DFT code. That relaxed the cell's atoms again at its volume, to 0.003 eV/Å, and found its force constants by perturbation theory, at 500 eV and the k-point (¼, ¼, ¼). They were interpolated to 4×4×4 wavevectors. The long-ranged forces of the Born charges are left out in this cell, where the filled and empty levels at that k-point, which may be a defect's, lie within 0.5 eV, and the levels there are smeared by 0.05 eV. A mode's diffusivity sums its couplings to the others by the heat flux, and we gave that sum's delta function a Gaussian's standard deviation of 1.1 meV, which is four spacings of the lower half of the modes. The modes have Bose–Einstein statistics, and the structure is frozen at every temperature. Anharmonicity, the long free paths of sound waves, any electrons' heat and a film's interfaces are left out.", "known_error": "It failed its check, and can read far too low. For 17 films of silicon nitride, silicon and carbon at room temperature, it gave a median 0.7 of the measured value, and 0.4 to 1.0 for eight in ten. It told them apart no better than one constant does. Hydrogenated silicon came out at a third of the measured value, and a bulk diamond-like carbon at under a tenth. Three carbon films read 0.8 to 1.5 at room temperature, and 0.4 to 0.9 at 100 K.", "cautions": ["Some of these results are doubtful; see the notes after them."], "at_300_k_w_per_m_k": 0.735, "along_x_y_and_z_at_300_k_w_per_m_k": [0.735, 0.688, 0.783], "by_temperature_w_per_m_k": {"100 K": 0.436, "150 K": 0.579, "200 K": 0.659, "250 K": 0.706, "300 K": 0.735, "400 K": 0.767, "500 K": 0.783, "600 K": 0.792}, "notes_on_the_results": {"cautions": ["In this cell, halving or doubling the Gaussian changes the value at 100 K by 12%."]}}, "run_times": ["r²SCAN+rVV10 relaxation, perturbation theory and Allen–Feldman sums in our DFT code (104 atoms): 1,494 s on 16 vCPUs (AMD EPYC)."]}